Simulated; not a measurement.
{"formula": "Ta4CSe5", "space_group": "C2/m", "property": "Bader charges", "method": {"name": "r²SCAN, with Bader's analysis of the density", "program": "our DFT code", "known_error": "In our tests on over 100 crystals, our DFT code's and VASP's mean charges of an element differed by 0.01 e in the median, and by about 0.3 e at most, in perchlorates, where our DFT code's match a calculation with all the electrons."}, "notes": ["Sites are numbered by element in the order of the structure's list, and are given only where an element's atoms differ by 0.05 e or more.", "A Bader charge is not an oxidation state: in a salt it's usually smaller, and in an alloy it also counts how the atoms share the space.", "Our own script averages the atoms' charges, and gives any maximum of the density on a bond between two like atoms of a non-metal or metalloid to those atoms.", "Electrons between the atoms, as in an electride, count as an atom's unless the density has a maximum there.", "The values leave out spin–orbit coupling."], "structure": {"cell": {"a": 16.051, "b": 3.448, "c": 7.19, "beta": 103.14}, "sites": [["Ta", "4i", 0.1338, 0, 0.0689], ["Ta", "4i", 0.4987, 0, 0.2012], ["C", "2a", 0, 0, 0], ["Se", "2c", 0, 0, 0.5], ["Se", "4i", 0.3306, 0, 0.1702], ["Se", "4i", 0.3383, 0, 0.6594]], "relaxed_in": "r²SCAN", "starting_structure": "a calculated one from the Alexandria database"}, "values": {"mean_charges_e": {"Ta": 1.65, "C": -2.12, "Se": -0.9}, "charges_of_unlike_sites_e": {"Se1": -1.01, "Se2": -0.91, "Se3": -0.83}, "mean_basin_volumes_Å3": {"Ta": 13.2, "C": 11.8, "Se": 25.9}}, "ground_state": {"method": "r²SCAN", "program": "our DFT code", "energy_above_hull_meV_per_atom": 22, "magnetic_order": "none"}, "run_times": {"this_property": ["Our DFT code, r²SCAN single point with Bader charges (10 atoms, 525 k-points): 17 s on 16 vCPUs (AMD EPYC)."]}}